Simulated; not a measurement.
{"formula": "Y8Zn2Ga", "space_group": "C2/m", "property": "magnetic ground state among collinear orders", "method": {"name": "r²SCAN", "program": "dft", "known_error": "On metals with no moment on V to Ni or in an f shell in our tests, it told rightly whether a magnet has a net moment or is an antiferromagnet in 4 of 7, gave moments to 7 of 18 that have no magnetic order, and made weak magnets' moments several times too large. Its competing phases and elements may have used any of our builds. Put on one zero, their energies agreed within 0.13 meV per atom in nine of ten, but about one magnetic run in fifty ended in another state."}, "notes": ["The moments are spins alone, and a site's is that within a sphere whose radius is about 0.4 of its atom's shortest bond.", "A label such as Y1 counts that element's sites, in the structure's order."], "caution": "Some of these results are doubtful; see the notes after them.", "values": {"magnetic_order": "ferromagnetic", "kind_of_order_is_decided_in_this_method": false, "net_moment_μB_per_formula_unit": 0.65, "magnetisation_T": 0.025, "site_moments_μB": {"Y1": 0.1, "Y4": 0.06}, "spin_polarisation_at_fermi_level_percent": -1, "list_of_orders": [{"order": "parallel spins", "energy_meV_per_magnetic_atom": 0}, {"order": "no moments", "energy_meV_per_magnetic_atom": 7.0}]}, "structure": {"cell": {"a": 18.002, "b": 5.146, "c": 6.85, "beta": 108.27}, "sites": [["Y", "4i", 0.0911, 0, 0.4584], ["Y", "4i", 0.169, 0, 0.9837], ["Y", "4i", 0.3012, 0, 0.6738], ["Y", "4i", 0.4727, 0, 0.2171], ["Zn", "4i", 0.321, 0, 0.2788], ["Ga", "2a", 0, 0, 0]], "relaxed_in": "r²SCAN", "starting_structure": "a calculated one from the Alexandria database"}, "ground_state": {"method": "r²SCAN", "program": "dft", "energy_above_hull_meV_per_atom": 56}, "notes_on_the_results": {"notes": ["By their coarse meshes of k-points, the list's energies can be several meV off.", "The polarisation is averaged over about 0.1 eV, and is negative since it favours the minority spin.", "The magnetic order is undecided, since a rougher run with opposed spins, which are slight within the atomic spheres, ended near or below parallel spins and wasn't followed up. The values are for the lowest of the other states. DFT often gives a metal weak moments that the real one lacks, so this one's may not be real.", "No state is clearly lower than this one, of those found from seven collinear starts. The list's distances and energies, per magnetic atom, are from rougher runs with fewer k-points, on the structure relaxed from parallel spins. With the two compared states relaxed and with the full k-points, the best other state lies 5.5 meV per magnetic atom higher. One rougher run, whose opposed spins are slight within the atomic spheres, ended 1.0 meV per magnetic atom below parallel spins, and isn't counted among the other states. So parallel spins may lead by less or not at all. The atoms that count as magnetic here are half of the Y."]}}